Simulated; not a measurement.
{"formula": "MgHf2C", "space_group": "R-3m", "property": "Bader charges", "method": {"name": "r²SCAN, with Bader's analysis of the density", "program": "our DFT code", "known_error": "In our tests on over 100 crystals, our DFT code's and VASP's mean charges of an element differed by 0.01 e in the median, and by about 0.3 e at most, in perchlorates, where our DFT code's match a calculation with all the electrons."}, "notes": ["A Bader charge is not an oxidation state: in a salt it's usually smaller, and in an alloy it also counts how the atoms share the space.", "Our own script averages the atoms' charges, and gives any maximum of the density on a bond between two like atoms of a non-metal or metalloid to those atoms.", "Electrons between the atoms, as in an electride, count as an atom's unless the density has a maximum there.", "The values leave out spin–orbit coupling."], "structure": {"cell": {"a": 3.275, "c": 23.297}, "sites": [["Mg", "3a", 0, 0, 0], ["Hf", "6c", 0, 0, 0.2197], ["C", "3b", 0, 0, 0.5]], "relaxed_in": "r²SCAN", "starting_structure": "a calculated one from the Alexandria database"}, "values": {"mean_charges_e": {"Mg": 1.04, "Hf": 0.64, "C": -2.32}, "mean_basin_volumes_Å3": {"Mg": 11.7, "Hf": 23.1, "C": 14.2}}, "ground_state": {"method": "r²SCAN", "program": "our DFT code", "energy_above_hull_meV_per_atom": 29, "magnetic_order": "none"}, "run_times": {"this_property": ["Our DFT code, r²SCAN single point with Bader charges (4 atoms, 3,200 k-points): 46 s on 4 vCPUs (Intel Xeon)."]}}